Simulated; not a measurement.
{"formula": "LaCrSi", "space_group": "Pnma", "property": "relaxed structure and formation energy", "method": {"name": "r²SCAN", "program": "dft", "known_error": "On alloys and other crystals with few anions or none in our tests, it missed measured formation enthalpies by 0.05 eV per atom and volumes by 1.5% on average. Its competing phases and elements may have used any of our builds. Put on one zero, their energies agreed within 0.13 meV per atom in nine of ten, but about one magnetic run in fifty ended in another state."}, "notes": ["The hull is built from a list of measured and predicted phases of these elements, in the same method. Most of those were relaxed by a learned potential and then loosely by DFT, which in a few left the potential's cell as it was.", "In our tests the cohesive energies of 22 transition metals missed by 0.4 eV per atom on average, and a compound carries its elements' errors in proportion.", "r²SCAN puts the magnetic metals Cr, Fe and Co too low in energy beside many of their compounds, so one that has been made can seem unstable, most of all where that element is among its competing phases. In our tests, the formation energies of CoSb, Co₂P, Zr₂Co, HfCo₂, FeGe, FeSi and Cr₃Si lay about 0.1 to 0.2 eV per atom above measured ones, but those of Pt's alloys with Cr or Fe (CrPt₃, FePt, FePt₃ and Fe₃Pt) lay about as far below.", "r²SCAN can choose the wrong magnetic order, or give one to a crystal that really has none."], "caution": "Some of these results are doubtful; see the notes after them.", "structure": {"cell": {"a": 7.505, "b": 4.491, "c": 7.83}, "sites": [["La", "4c", 0.002, 0.25, 0.1937], ["Cr", "4c", 0.1538, 0.25, 0.5711], ["Si", "4c", 0.2991, 0.25, 0.8977]], "relaxed_in": "r²SCAN", "before_relaxation": {"source": "a guess, made by putting other elements into a known structure and scaling its cell", "space_group": "Pnma", "cell": {"a": 7.152, "b": 4.155, "c": 8.22}, "sites": [["La", "4c", 0.0249, 0.25, 0.1784], ["Cr", "4c", 0.1378, 0.25, 0.5572], ["Si", "4c", 0.2742, 0.25, 0.8765]]}}, "values": {"formation_energy_eV_per_atom": -0.495, "energy_above_hull_meV_per_atom": 44, "cohesive_energy_eV_per_atom": 4.52, "band_gap_eV": 0.17, "gap_is_direct": true, "least_direct_gap_eV": 0.17, "density_g_per_cm3": 5.51, "volume_Å3_per_atom": 21.99, "magnetic_order": "antiferromagnetic", "kind_of_order_is_decided_in_this_method": true, "net_moment_μB_per_formula_unit": 0.0, "dimensions_of_bonding": 3, "is_polar": false, "nearest_neighbours_Å": {"Cr–Si": 2.65, "La–Cr": 3.13}, "neighbours": {"La": "6 Cr at 3.13 to 3.55 Å, 6 Si at 3.13 to 3.54 Å and 4 La (2 at 3.77 and 2 at 3.85 Å)", "Cr": "4 Si (2 at 2.65, 1 at 2.67 and 1 at 2.78 Å), 6 La at 3.13 to 3.55 Å and 2 Cr at 3.41 Å", "Si": "4 Cr (2 at 2.65, 1 at 2.67 and 1 at 2.78 Å) and 6 La at 3.13 to 3.54 Å"}, "lowest_mixture_of_other_formulas": [{"formula": "LaSi", "space_group": "Cmcm", "share_of_atoms": 0.667, "formation_energy_eV_per_atom": -0.809, "structure_is_from": "the Materials Project"}, {"formula": "Cr", "share_of_atoms": 0.333}], "energy_above_that_mixture_meV_per_atom": 44}, "notes_on_the_results": {"notes": ["DFT reaches this structure both by itself and after a learned potential has taken the relaxation's first steps. No distortion of lower symmetry was looked for, except any that an order of spins or orbitals brings, so the crystal may be unstable against one.", "The formation energy is relative to double hcp La, antiferromagnetic bcc Cr and diamond Si.", "Another structure of this formula, one built by analogy with a form of LaMnSi, in space group P4/nmm, lies 29 meV per atom below the crystal. That structure has a formation energy of −0.524 eV per atom and 22.5 Å³ per atom, and is listed with 6 atoms in its primitive cell. On its own mesh of k-points, that structure's gap is zero in r²SCAN.", "The band gap is direct, at a point near k = (0, 0.09, 0). Here k is in the reciprocal axes of the conventional cell.", "Calculated moments can open a gap as narrow as this crystal's in one that is really a metal, as r²SCAN's do in TaSe₂, though a real gap may also be wider."]}, "run_times": {"relaxation_and_ground_state": ["The learned potential PET-OMat, first guess at the structure, which DFT may not use (12 atoms): 9 s on 4 vCPUs (AMD EPYC).", "r²SCAN single point, 9 runs (12 atoms, spin-polarised): from 15 s (45 k-points) to 33 s (144 k-points, light settings) on 4 vCPUs (AMD EPYC), summing to 4.0 min.", "r²SCAN single point, 14 runs (spin-polarised): from 8 s (12 atoms, 144 k-points, light settings) to 20 s (24 atoms, 64 k-points, light settings) on 16 vCPUs (AMD EPYC), summing to 3.0 min.", "r²SCAN relaxation, 4 runs (12 atoms, spin-polarised): from 13 s (160 k-points, 2 steps) to 29 s (160 k-points, 7 steps) on 16 vCPUs (AMD EPYC), summing to 78 s.", "r²SCAN single point with band energies, 3 runs (12 atoms, 160 k-points, spin-polarised): from 17 s (bands at 16 k-points) to 34 s (bands at 121 k-points) on 16 vCPUs (AMD EPYC), summing to 68 s.", "Together these used 1.7 vCPU-hours."]}}